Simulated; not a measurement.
{"formula": "Rb2InSbI6", "space_group": "R3", "property": "Bader charges", "method": {"name": "r²SCAN+rVV10, with Bader's analysis of the density", "program": "our DFT code", "known_error": "In our tests on over 100 crystals, our DFT code's and VASP's mean charges of an element differed by 0.01 e in the median, and by about 0.3 e at most, in perchlorates, where our DFT code's match a calculation with all the electrons."}, "notes": ["A Bader charge is not an oxidation state: in a salt it's usually smaller, and in an alloy it also counts how the atoms share the space.", "Our own script averages the atoms' charges, and gives any maximum of the density on a bond between two like atoms of a non-metal or metalloid to those atoms.", "The values leave out spin–orbit coupling.", "The remaining notes are on the crystal's structure and ground state.", "With spin–orbit coupling a gap in r²SCAN+rVV10 is usually too narrow, so it needn't be nearer the real one than the gap without."], "caution": "The crystal's structure or ground state is in some doubt; see the notes after the results.", "structure": {"cell": {"a": 8.698, "c": 20.669}, "sites": [["Rb", "3a", 0, 0, 0], ["Rb", "3a", 0, 0, 0.4951], ["In", "3a", 0, 0, 0.2298], ["Sb", "3a", 0, 0, 0.7282], ["I", "9b", 0.0112, 0.4301, 0.4764], ["I", "9b", 0.0979, 0.7467, 0.3104]], "relaxed_in": "r²SCAN+rVV10", "starting_structure": "a calculated one from the Alexandria database"}, "values": {"mean_charges_e": {"Rb": 0.87, "In": 0.69, "Sb": 0.98, "I": -0.57}, "mean_basin_volumes_Å3": {"Rb": 33.5, "In": 26.7, "Sb": 23.5, "I": 54.9}}, "ground_state": {"method": "r²SCAN+rVV10", "program": "our DFT code", "energy_above_hull_meV_per_atom": 83, "magnetic_order": "none"}, "notes_on_the_results": {"notes": ["The remaining notes are on the crystal's structure and ground state.", "In r²SCAN+rVV10, a gap as narrow as this crystal's is often half the real one, or less."]}, "run_times": {"this_property": ["Our DFT code, r²SCAN+rVV10 single point with Bader charges (10 atoms, 98 k-points): 48 s on 4 vCPUs (Intel Xeon)."]}}